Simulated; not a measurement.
{"material": "amorphous SiO₂ on monolayer MoS₂", "family": "amorphous insulators on monolayer channels", "design": {"channel": "MoS2", "host": "Si", "guest": null, "share": 0.4, "nitrogen": 0}, "what": "band alignment of amorphous SiO₂ and monolayer MoS₂, as the mean of 16 stacks", "method": "A stack is periodic, with one perfect trigonal prismatic sheet of 12 formula units between the two faces of a film of the insulator. The film was melted and quenched alone by the learned potential PET-MAD, with every mass set to 25 u, and four hydrogens on each face, which extra anions balance (two H₂O in an oxide). Restraints kept it within 21 Å, the anions apart, and each hydrogen on an anion near its face. That potential, with D3's dispersion, laid the sheet on the film and set the stack's height. Then r²SCAN+rVV10 relaxed its atoms for up to about eight steps at Γ, and r²SCAN at one other k-point lined up the sheet and the film's middle by the potentials at their atoms. The insulator's edges are medians over 6 cells of the glass alone, which PET-MAD quenched and r²SCAN relaxed. They are from PBE0 with 1/ε∞ of exact exchange, in one snapshot of PET-MAD's zero-point and 300 K vibrations. The sheet is cut from the 2H crystal, as r²SCAN+rVV10 relaxes that. Its edges are the free sheet's in HSE06, each moved as spin–orbit coupling moves r²SCAN's. The code is our DFT code, but for the crystal, the spin–orbit shifts and the glass's ε∞, which are VASP's. The optical permittivity is from r²SCAN in VASP.", "check_against_measurements": {"summary": "This method failed its check, against 20 barriers for holes by photoemission on MoS₂ and WS₂ of one or more layers. A change of insulator was 1.31 eV off (root mean square), where 0.5 was allowed and predicting no change gives 1.28. The values were 1.0 eV off, and the worst, one each of TiO₂ and ZnO, 2.5 eV. Three changes of channel on silica were 0.95 eV off, against 0.57. Six conduction edges by internal photoemission were from 0.4 eV too low to 1.4 eV too high. These figures are from before hydrogen was tethered to the anions in the melt. The channel's gap, which the barrier for electrons subtracts, is unchecked, as are the density, the permittivity and the bonds.", "properties": {}}, "caveats": ["The barriers rest on the dipoles of the film's faces, which the potential and the assumed amount of hydrogen set, and the standard errors leave that out. The potential feels no long-range field, and nothing keeps a film unpolarised. So a stack's barriers are for the film's middle, between faces whose own can differ by 2 eV. An insulator that is grown on a sheet may meet it quite differently, and its screening of the sheet's gap isn't included.", "A stack has a gap if r²SCAN gives it over 0.3 eV at its one k-point. The others are averaged in, and the mean is unsound if they are the majority.", "By our own rule, a cell is partly crystallised if its cations' strongest Bragg peak is over half a perfect crystal's. Glassy ones have 0.15 to 0.4 of it, and some lie between.", "The hybrid's gaps of these glasses can miss those of real films by about 2 eV either way. Silica's is 9.9 eV against a measured 8.9 (Afanas'ev and Stesmans, 2000).", "The quick quench leaves defects in some films, such as molecules of water, or silicon with under four anions."], "against_photoemission": "In this design's mean, the insulator's conduction edge over the channel's valence edge is 1.62 eV above one group's measured value. In this design's estimate for four sheets, against channels of more than one layer, the insulator's conduction edge over the channel's valence edge is 1.18 eV above one group's measured value.", "percent_of_stacks_with_a_gap": 75.0, "channel_gap_ev": 2.088, "values": {"electron_barrier_ev": null, "hole_barrier_ev": 4.207, "insulator_gap_ev": 9.83, "density_g_cm3": 2.308, "optical_permittivity": 2.179}, "standard_errors_of_sampling": {"electron_barrier_ev": 0.27, "hole_barrier_ev": 0.259, "insulator_gap_ev": 0.192, "density_g_cm3": 0.033, "optical_permittivity": 0.02}, "standard_deviation_between_stacks_ev": 0.936, "with_the_glass_edges_from": {"r2scan": {"electron_barrier_ev": 2.331, "hole_barrier_ev": 1.719}, "hse06": {"electron_barrier_ev": 2.562, "hole_barrier_ev": 2.61}, "dielectric_dependent_pbe0_at_rest": {"electron_barrier_ev": null, "hole_barrier_ev": 4.465}}, "partly_crystallised_but_counted_with_the_rest": {"stacks": "0 of 16", "cells_of_the_glass": "0 of 6"}, "estimate_for_four_sheets": {"how": "No such stack was calculated. Four free sheets' edges are placed by the potentials at their outermost sheet's atoms, in the monolayer's line-up. They are from a 6×6 k-mesh, which can widen the gap by about 0.1 eV.", "electron_barrier_ev": null, "hole_barrier_ev": 4.747, "channel_gap_ev": 1.541}, "definitions": "The barrier for holes is the channel's valence edge less the insulator's, and that for electrons is the insulator's conduction edge less the channel's. By our own rule, the glass's valence edge passes over one filled level for every 20 anions, which in oxides usually puts it 0.2 to 0.7 eV under the highest, and with nitrogen can put it further. Its conduction edge passes over up to as many empty levels that are spread over fewer than ten atoms.", "notes_on_the_results": {"why_null": "The main method's barriers for electrons are left null, as their mean misses the measurements on this pair by over 1 eV. So are any other method's that miss by as much, and any estimate that is made from them. Those for holes share the same line-up and weren't compared, so they're doubtful too. The estimated barrier for electrons on four sheets misses the measurements by over 1 eV, and is left null."}, "run_times": ["r²SCAN and HSE06 on the channel in our DFT code, 2 runs (3 to 12 atoms): 8 to 30 s each on 16 vCPUs (AMD EPYC, Intel Xeon).", "melt, quench and vibrations of the glass with PET-MAD, 6 runs (117 atoms): 2,438 to 2,602 s each on 4 vCPUs (AMD EPYC).", "r²SCAN relaxation of the glass in our DFT code, 6 runs (117 atoms): 114 to 294 s each on 16 vCPUs (AMD EPYC, Intel Xeon).", "levels of the glass in our DFT code, once with HSE06 and twice with dielectric-dependent PBE0, 6 runs (117 atoms): 205 to 374 s each on 16 vCPUs (AMD EPYC, Intel Xeon).", "melt and quench of the film with PET-MAD, 16 runs (138 atoms): 1,742 to 2,291 s each on 4 vCPUs (AMD EPYC).", "relaxation of the sheet on the film with PET-MAD and D3, 16 runs (174 atoms): 276 to 835 s each on 4 vCPUs (AMD EPYC).", "r²SCAN+rVV10 relaxation of the stack in our DFT code, 16 runs (174 atoms): 51 to 294 s each on 16 vCPUs (AMD EPYC, Intel Xeon)."]}